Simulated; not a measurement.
{"property": "XPS core-level shifts at a defect", "host": "silicon", "formula": "Si", "space_group": "Fd-3m", "defect": "As on a site of Si next to an interstitial Si", "symbol": "As_Si–Si_i(+1)", "charge": 1, "series": ["Core-level shifts of As in silicon"], "method": "Every value is calculated by DFT, and not measured, in the plane-wave PAW program VASP 6.6.1. The cell has 216 sites, on a lattice from r²SCAN in our DFT code, with one mean-value k-point, a cutoff of 320 eV and the PAW files As_GW and Si_GW. The start is the lowest state of this charge in an earlier search of many sites, shapes and spins, in r²SCAN and HSE06. Its relaxation is in the meta-GGA r²SCAN, as a closed shell. That state's bonds, charges and core levels are used to choose at most three atoms, within 5.5 Å of the defect. On that structure, r²SCAN, the screened hybrid HSE06 and the GGA PBEsol give each one's binding energy as the difference of two total energies (ΔSCF), without and with a whole core hole. Its electron leaves the cell, the valence electrons relax, and the atoms and the other core electrons are held. The hole has no spin, and there is no spin–orbit coupling. Such an energy holds a constant of the PAW file, so only its shift is given, from a reference in the same supercell. Our own code aligns each cell with the perfect one by its far atoms' core levels, and takes out the potential of a charged defect's images, as Kumagai and Oba's point charges (Phys. Rev. B 89, 195205) in the crystal's calculated static permittivity. The warm-ups start from neutral atoms' density, which in a charged cell draws a harmless warning from VASP's mixer (BRMIX).", "definitions": "A positive shift is to a higher binding energy. It's that between two peaks of one sample, with one Fermi level, in the limit of few defects. A defect that moves the Fermi level also moves all the peaks together, which isn't counted. A charged defect's own potential is counted, with no screening by free carriers or by a nearby defect of the other sign. The initial-state part is from the Kohn–Sham core level in the ground state, and the screening part is the rest, which is negative where the electrons screen the hole better than at the reference. The final state is the one that an SCF with a closed shell reached, and there are no satellites, widths or intensities. Few atoms lie beside a dilute defect, so a shift doesn't show that its peak could be seen. A small v is a vacancy.", "lab_check": "This method missed its lab check, whose mark was a mean miss of 25%. On 36 shifts of a host's atom with one or two known bonds changed, r²SCAN's mean miss was 0.63 eV, or 56% of the measured shifts' mean size (59% in HSE06 and 52% in PBEsol). Of the 34 that were measured at 0.3 eV or more, it gave 33 the right sign and 1 almost no shift, but it gave the smaller shift of Si–H in silicon the wrong sign. All are lines of O, C, Si, Ge or As, so no metal's line was checked, and none was measured at a lone defect in a bulk crystal. They are of the same bond at a surface, at an interface or in a film, where its strain, screening and charge differ. Our shift was too large in 13 of the 14 where our defect was charged (mostly O–H), and too small in 15 of the 22 where it was neutral. On 6 shifts between two forms of a guest, mostly in heavily doped or implanted samples, r²SCAN's mean miss was 2.55 eV (89%), with every sign right. Most of that miss is from two shifts in SiO₂ between forms of opposite charge, which it made about 2.5 times too large.", "known_error": "In our tests in r²SCAN, a cell about twice as large moved 35 shifts at 16 charged defects by a mean 0.02 eV (1.5% of their mean size) and at most 0.08, and 12 shifts at 6 neutral ones by a mean 0.04 eV (6%) and at most 0.15, at a deep defect in silicon. A cutoff of 600 eV with harder PAW files for the light elements moved 20 shifts by a mean 0.01 eV (0.7%). Like atoms' core levels in the perfect cells differ by up to 0.04 eV, and mostly by under 0.01, so a shift of under 0.1 eV means little. Searching 61 defects again, with three times the random moves, found a lower state at 7 of their 183 stable charges (4%).", "notes": ["With one k-point, atoms that should be alike beside a deep defect in silicon can differ in their places and shifts, and the most shifted of them is the one given. ", "This PAW file for As freezes the shallow 3d shell that holds the hole, which can put its shifts off, above all beside O or F. ", "In our tests on a few gas molecules, the frozen core of this PAW file for Si made Si 2p shifts about 10% larger than all-electron ΔSCF's in PySCF with bonds to F or Cl, and about 20% with bonds to O."], "lines": [{"line": "As 3d", "atom": "As2", "which": "the defect's own As", "neighbours_in_r²SCAN": "5 Si at 2.36 to 3.00 Å", "against": "the line of As_Si(+1) in the same crystal", "note": "With the hole the lowest empty level lies only 0.12 eV in PBEsol above the highest filled one, at this k-point. So some charge may have fallen towards that hole, or another final state may lie close by, and this shift is less sure.", "shift_eV": {"r²SCAN": -0.61, "HSE06": -0.59, "PBEsol": -0.55}, "agreement_between_methods": "The three methods agree on the sign. They span 0.06 eV, or 10% of their mean size.", "parts_in_r²SCAN_eV": {"initial_state": -0.41, "screening": -0.2}, "alignment_and_images_included_in_r²SCAN_eV": 0.05, "reference_sites_in_r²SCAN": [{"neighbours": "4 Si at 2.42 Å"}]}, {"line": "Si 2p", "atom": "Si1", "which": "part of the defect itself, on no site of Si's own or sharing one", "neighbours_in_r²SCAN": "6 Si at 2.32 to 2.84 Å and 1 As at 2.40 Å", "against": "the line of Si in the perfect crystal", "no_value": {"r²SCAN": "With the core hole, the far atoms feel about half of the usual charge or less, by a rough test of ours. So unless a filled defect level is only polarised, the valence band may have given the defect much of an electron, leaving a hole spread over the cell, whose energy this cell can't give."}}], "structure_in_r²SCAN": {"shape": "One Si lies between the sites, with 6 Si at 2.32 to 2.84 Å and 1 As at 2.40 Å. One As lies between the sites, with 5 Si at 2.36 to 3.00 Å. A 4-fold site of Si is empty, 1.55 Å from the Si and 1.18 Å from the As. Those two atoms are 2.40 Å apart.", "largest_force_eV_per_Å": 0.03, "triplet_above_the_closed_shell_at_this_structure_and_k_point_eV": 0.6, "nearest_and_most_shifted_atoms": {"columns": "atom, x, y and z (Å from the defect's middle), and initial-state shift (eV; As 3d and Si 2p) from its own site in the perfect crystal, or for one of the defect's own atoms from its reference", "rows": ["Si1 -0.894 -0.297 -0.880 +0.97", "As2 0.810 -0.134 0.806 -0.41", "Si3 -1.450 1.887 -1.426 +0.17", "Si4 1.593 1.942 1.596 +0.61", "Si5 -1.350 -1.042 1.609 +1.06", "Si6 1.596 -1.072 -1.369 +1.03", "Si7 -2.626 -2.254 0.003 +0.68", "Si8 -2.773 0.495 -2.787 +0.24", "Si9 0.043 -2.287 -2.672 +0.56", "Si10 2.896 0.457 2.887 +0.28", "Si11 0.117 -2.372 2.881 +0.45", "Si12 2.893 -2.371 0.098 +0.40", "Si13 -4.032 -0.895 -1.334 +0.35", "Si14 -1.315 -0.904 -4.035 +0.35", "Si15 -1.269 -3.680 -1.297 +0.30", "Si16 4.187 -0.924 1.454 +0.30", "Si17 -2.652 0.482 2.825 +0.42"]}, "references": {"As_Si(+1)": "One As lies on a 4-fold site of Si, with 4 Si at 2.42 Å."}, "primitive_cell_Å": ["0.0000 2.7221 -2.7221", "-2.7221 -2.7221 0.0000", "0.0000 2.7221 2.7221"], "supercell_matrix": [[-3, -6, -3], [-3, 0, 3], [-3, 0, -3]], "nearest_image_Å": 16.3}, "run_times": ["r²SCAN relaxation in VASP, with core levels and a triplet's single point (217 atoms): 1,202 s on 16 vCPUs (AMD EPYC).", "r²SCAN relaxation of the perfect cell in VASP, with core levels and Bader charges (216 atoms): 466 s on 16 vCPUs (AMD EPYC).", "r²SCAN relaxation in VASP, with core levels, a triplet's single point and Bader charges (216 atoms): 805 s on 16 vCPUs (AMD EPYC).", "r²SCAN single point in VASP, and its Bader charges in critic2 (216 atoms): 447 s on 16 vCPUs (Intel Xeon).", "r²SCAN single points without a core hole and with each, in VASP, from a semilocal warm-up, 3 runs (216 to 217 atoms): 488 to 878 s each on 16 vCPUs (AMD EPYC, Intel Xeon).", "HSE06 single point without a core hole, in VASP, from a semilocal warm-up, 3 runs (216 to 217 atoms): 829 to 1,365 s each on 16 vCPUs (AMD EPYC, Intel Xeon).", "HSE06 single point with a core hole, in VASP, from a semilocal warm-up, 3 runs (216 to 217 atoms): 814 to 1,321 s each on 16 vCPUs (AMD EPYC).", "PBEsol single points without a core hole and with each, in VASP, from a semilocal warm-up, 3 runs (216 to 217 atoms): 297 to 365 s each on 16 vCPUs (AMD EPYC).", "PBEsol single point without a core hole, in VASP, from a semilocal warm-up (216 atoms): 156 s on 16 vCPUs (AMD EPYC)."]}